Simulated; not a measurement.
{"formula": "Cu3Sn", "space_group": "Pmmn", "property": "dilute substitutional solute", "of": {"solute": "Ca"}, "method": {"name": "r²SCAN supercell, relaxed in a fixed cell and corrected for its strain", "program": "dft", "known_error": "In pure non-magnetic metals, plain r²SCAN missed 22 measured heats of solution by 0.13 eV on average and up to 0.5, 32 changes of volume by 0.6 Å³ and up to 3.8, with transition metals' the worst, and 18 bindings with a vacancy by 0.07 eV and up to 0.2, and all three heats at saturation were 0.3 to 0.7 eV too high; no compound was checked."}, "notes": ["One atom of Ca took the place of one of Sn or Cu in a supercell of 64 atoms that repeats every 10.2 Å, and the atoms were relaxed in the fixed cell. Each of three unlike sites was calculated.", "An element's sites are numbered in the order in which the structure lists them.", "The values leave out spin–orbit coupling.", "The remaining notes are on the crystal's structure and ground state.", "r²SCAN puts grey tin, the reference for Sn, about 0.1 eV per atom too far below white tin, the metal (against the real difference in Mehl et al., arXiv:2010.07168). So a metal's formation energy can be about 0.1 eV too high for each Sn atom, as our fit to measured intermetallics also finds, with a wide scatter. That changes its energy above the hull only where elemental Sn is a competing phase."], "caution": "The crystal's structure or ground state is in some doubt; see the notes after the results.", "values": {"replaces": "Sn", "heat_of_solution_from_its_element_eV": 0.1, "chemical_potential_of_the_replaced_atom_for_that_heat_from_its_element_eV": 0.0, "heat_of_solution_at_saturation_eV": 1.79, "change_of_volume_Å3_per_solute_atom": 7.8}, "structure": {"origin_choice": 2, "cell": {"a": 4.288, "b": 5.46, "c": 4.792}, "sites": [["Cu", "2a", 0.25, 0.25, 0.201], ["Cu", "4e", 0.25, 0.503, 0.6553], ["Sn", "2b", 0.25, 0.75, 0.1578]], "relaxed_in": "r²SCAN", "starting_structure": "a calculated one from the Materials Project"}, "ground_state": {"method": "r²SCAN", "program": "dft", "energy_above_hull_meV_per_atom": 32, "magnetic_order": "none"}, "notes_on_the_results": {"notes": ["Its heat of solution on Sn is 0.10 eV, counted from fcc Ca (space group Fm-3m). By these energies the host lies above a mixture of other phases, and so can't grow in equilibrium. The conditions that those would set stand in for its growth, with a chemical potential, counted from the element at 0 K, of 0.00 eV for Sn. The heat would be 0.49 eV on Cu1 and 0.64 eV on Cu2. At saturation the heat on Sn is 1.79 eV, with chemical potentials, counted from the elements at 0 K, of −1.69 eV for Ca and 0.00 eV for Sn, in equilibrium with elemental Cu, elemental Sn and solid CaCu₂Sn₂ from the Materials Project. The higher the heat at saturation, the less dissolves. The host lies 32 meV per atom above its competing phases of other formulas, and is taken as level with them for the chemical potentials, which is a convention: setting them by the host and some of those phases could move a heat by many times that much.", "With the Ca on Sn, relaxing moves the nearest atoms: 12 Cu by 0.04 to 0.21 Å outwards. The Ca ends 0.10 Å off the site, and as nearest neighbours has 12 Cu at 2.83 to 2.89 Å. By the cell's stress and the host's bulk modulus, each atom of Ca would swell the crystal by 7.8 Å³, or 55% of a mean atom's volume. For the fixed cell's strain, 0.02 eV has been taken off its energy there. This state has no moments, and no run started with one on the solute.", "On Cu1 the Ca would change the volume by +19.7 Å³, and has 8 Cu at 2.73 to 3.03 Å and 4 Sn at 2.93 to 2.97 Å. On Cu2 it would change the volume by +18.7 Å³, and has 8 Cu at 2.77 to 3.00 Å and 4 Sn at 2.90 to 2.95 Å.", "No site between the atoms was calculated. Each cell was relaxed again after the Ca had been pushed 0.3 Å off its place, so that no symmetry could hold it. That gained no more than 0.02 eV. A lower form may still have been missed. Zero-point motion and the entropy of vibrations are left out.", "The remaining notes are on the crystal's structure and ground state.", "Another structure of this formula, one from the Materials Project in space group P6_3/mmc, lies 5 meV per atom below the crystal."]}, "run_times": {"this_property": ["Choice of a supercell: 2 s on 16 vCPUs (Intel Xeon).", "r²SCAN single point (8 atoms, 1,512 k-points): 27 s on 4 vCPUs (Intel Xeon 6975P-C).", "r²SCAN single point, 8 runs: from 12 s (8 atoms, 1,512 k-points) to 4.0 min (64 atoms, 189 k-points) on 16 vCPUs (AMD EPYC), summing to 16 min.", "r²SCAN relaxation in a fixed cell, 9 runs (64 atoms, 3×3×3 k-mesh): from 58 s (4 steps) to 3.0 min (5 steps) on 16 vCPUs (AMD EPYC), summing to 16 min.", "Together these used 8.5 vCPU-hours.", "Its runs, timed or not, include those on the perfect crystal, but not any shared ones behind its elements' energies and its competing phases."]}}